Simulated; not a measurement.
{"formula": "La8As3Se4", "space_group": "C2/m", "property": "orbital make-up of the electronic states", "method": {"name": "r²SCAN+rVV10, with Löwdin's projections of the states", "program": "our DFT code", "known_error": "In our tests on 61 crystals, our DFT code and VASP agreed within 0.05 eV on a centre and 1 point on a share nine times in ten, but another choice of orbitals often changes a share by 10 to 60% of itself, and typically moves a centre by 0.1 eV, or by 0.3 for an early metal's d and 0.7 for a metal's p."}, "notes": ["Our DFT code projects the states on free atoms' orbitals, made orthogonal by Löwdin's method, and our own script averages over energy, so counts and shares are approximate.", "A shell's centre is the mean energy of the middle 80% of its filled states, over all its element's atoms, and its marks are the means around their 10% and 90% points. Its count includes its share of the bonds, so a formally empty shell has one too.", "Energies are from the Fermi level, and states are counted down to −12 eV, or −17 for La 5d, As 4s, As 4p and Se 4p. A shell may have gaps between its marks, so its centre is a mean and needn't be a level. Weight in a distant band can pull a mark far out, and the centre too.", "Densities of states are of both spins, and are converged to about 5%, except beside narrow peaks and in dips. Those at the Fermi level are averaged over about 0.1 eV, so beside a steep edge they take in its tail.", "The rest of the states lies in shells that aren't named, such as most elements' outer s, or in no orbital, as between the atoms. Most metals' empty p shells aren't projected on, so their neighbours' counts and shares take in part of that weight.", "The d shell of La is wide enough to take in part of the neighbours' states, so its weight in the filled states and at the Fermi level can be too high.", "The f shell of La is empty in the free atom, so its count is mixed in from other states, and its weight in the filled states and at the Fermi level depends much on the projection.", "These states are calculated without spin–orbit coupling, which would split Se 4p."], "structure": {"cell": {"a": 12.16, "b": 12.189, "c": 8.617, "beta": 134.89}, "sites": [["La", "4g", 0, 0.2473, 0], ["La", "4h", 0, 0.2489, 0.5], ["La", "4i", 0.2449, 0, 0.9949], ["La", "4i", 0.2493, 0, 0.4951], ["As", "2a", 0, 0, 0], ["As", "4f", 0.25, 0.25, 0.5], ["Se", "2b", 0, 0.5, 0], ["Se", "2c", 0, 0, 0.5], ["Se", "4e", 0.25, 0.25, 0]], "relaxed_in": "r²SCAN+rVV10", "starting_structure": "a calculated one from the Alexandria database"}, "values": {"filled_shells": {"La 5d": {"electrons_per_atom": 2.0, "centre_eV": null, "lower_mark_eV": null, "upper_mark_eV": -0.3}, "La 4f": {"electrons_per_atom": 0.2, "centre_eV": -2.24, "lower_mark_eV": -4.6, "upper_mark_eV": -0.2}, "As 4s": {"electrons_per_atom": 1.5, "centre_eV": -10.51, "lower_mark_eV": -10.8, "upper_mark_eV": -10.2}, "As 4p": {"electrons_per_atom": 3.7, "centre_eV": -2.59, "lower_mark_eV": -3.4, "upper_mark_eV": -1.9}, "Se 4p": {"electrons_per_atom": 4.4, "centre_eV": -4.27, "lower_mark_eV": -4.9, "upper_mark_eV": -3.5}}, "states_at_the_fermi_level_per_eV_per_atom": 0.45, "mean_states_per_eV_per_atom_in_ranges_from_the_fermi_level": {"−1.5 to 0 eV": 0.31, "−0.3 to 0 eV": 0.47, "0 to 0.3 eV": 0.38, "0 to 1.5 eV": 0.93}, "shares_at_the_fermi_level_percent": {"La 5d": 78, "La 4f": 11, "As 4p": 4, "Se 4p": 2, "the rest": 5}, "states_at_the_fermi_level_per_eV_per_atom_of_its_element": {"La 5d": 0.66, "La 4f": 0.095, "As 4s": 0.002, "As 4p": 0.082, "Se 4p": 0.042}}, "ground_state": {"method": "r²SCAN+rVV10", "program": "our DFT code", "energy_above_hull_meV_per_atom": 48, "magnetic_order": "none"}, "notes_on_the_results": {"notes": ["Part of La 5d lies far down, among the s bands, which pull its lower mark down to −8.0 eV, and can pull its centre too, which comes out at −2.65 eV, so neither is given as a value.", "Within 1.5 eV of the Fermi level the density of states, per eV and atom and averaged over about 0.1 eV, is highest (2.47) at the upper end of that range. Within 1.5 eV of the Fermi level it is lowest (0.005) at −1.35 eV."]}, "run_times": {"this_property": ["Our DFT code, r²SCAN+rVV10 single point with density of states (15 atoms, 150 k-points, 1,100-point k-mesh for the density of states): 3.7 min on 16 vCPUs (Intel Xeon)."]}}